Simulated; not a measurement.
{"formula": "PbSb2Te4", "space_group": "R-3m", "property": "Bader charges", "method": {"name": "r²SCAN+rVV10, with Bader's analysis of the density", "program": "our DFT code", "known_error": "In our tests on over 100 crystals, our DFT code's and VASP's mean charges of an element differed by 0.01 e in the median, and by about 0.3 e at most, in perchlorates, where our DFT code's match a calculation with all the electrons."}, "notes": ["Sites are numbered by element in the order of the structure's list, and are given only where an element's atoms differ by 0.05 e or more.", "A Bader charge is not an oxidation state: in a salt it's usually smaller, and in an alloy it also counts how the atoms share the space.", "Our own script averages the atoms' charges, and gives any maximum of the density on a bond between two like atoms of a non-metal or metalloid to those atoms.", "The values leave out spin–orbit coupling.", "The remaining notes are on the crystal's structure and ground state.", "Without spin–orbit coupling, the gap in r²SCAN+rVV10 of a compound of Pb, Bi or Po can be far wider than the real one, as it is in PbTe and Bi₂Te₃.", "With spin–orbit coupling a gap in r²SCAN+rVV10 is usually too narrow, so it needn't be nearer the real one than the gap without."], "structure": {"cell": {"a": 4.363, "c": 42.3}, "sites": [["Pb", "3a", 0, 0, 0], ["Sb", "6c", 0, 0, 0.4265], ["Te", "6c", 0, 0, 0.132], ["Te", "6c", 0, 0, 0.2862]], "relaxed_in": "r²SCAN+rVV10", "starting_structure": "a calculated one from the Materials Project"}, "values": {"mean_charges_e": {"Pb": 0.7, "Sb": 0.62, "Te": -0.49}, "charges_of_unlike_sites_e": {"Te1": -0.36, "Te2": -0.62}, "mean_basin_volumes_Å3": {"Pb": 27.3, "Sb": 26.0, "Te": 38.3}}, "ground_state": {"method": "r²SCAN+rVV10", "program": "our DFT code", "energy_above_hull_meV_per_atom": 7, "magnetic_order": "none"}, "run_times": {"this_property": ["Our DFT code, r²SCAN+rVV10 single point with Bader charges (7 atoms, 196 k-points): 19 s on 4 vCPUs (AMD EPYC)."]}}